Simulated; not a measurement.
{"formula": "C2H3InO5", "space_group": "I-42d", "property": "piezoelectric response", "method": {"name": "r²SCAN+rVV10, from the Berry phases and stresses of strained cells, the Born charges and the vibrations at Γ, at 0 K, with the response to a field in r²SCAN", "program": "dft", "known_error": "In our tests of r²SCAN on three crystals like wurtzite, d₃₃ was 2 to 20% from the measured one, and a soft crystal's coefficients, or those whose electrons' and atoms' parts largely cancel, can be much further off."}, "notes": ["The H nuclei's zero-point motion is left out, and can change the response greatly where a hydrogen bond is short or a group of atoms turns easily.", "The coefficients are the independent ones of one domain, in Voigt's notation, with x along a and y in the plane of a and b. e is for a held strain, and d for a free crystal. Both change sign in the inverted crystal.", "The remaining notes are on the crystal's structure and ground state.", "The gap in r²SCAN+rVV10 is typically 20 to 30% too narrow, by our tests."], "caution": "Some of these results are doubtful; see the notes after them.", "values": {"largest_longitudinal_e_C_per_m2": 0.11, "largest_longitudinal_d_pC_per_N": null, "largest_shear_d_pC_per_N": null, "size_of_hydrostatic_d_pC_per_N": 0.0, "largest_longitudinal_g_mV_m_per_N": null, "largest_thickness_coupling_k2_percent": 0.4, "largest_shear_thickness_coupling_k2_percent": 3.5, "largest_clamped_film_e31f_C_per_m2": 0.21, "largest_harvesting_figure_GPa": 0.88, "e_C_per_m2": {"e14": -0.07, "e36": -0.15}, "d_pC_per_N": null, "elastic_constants_GPa": {"C11": 65.0, "C12": 17.0, "C13": 30.7, "C33": 73.9, "C44": 14.2, "C66": 1.6}}, "structure": {"cell": {"a": 12.297, "c": 6.15}, "sites": [["In", "8d", 0.1444, 0.25, 0.125], ["H", "8d", 0.8804, 0.25, 0.125], ["H", "16e", 0.0624, 0.1238, 0.6654], ["C", "16e", 0.0093, 0.6436, 0.4856], ["O", "8d", 0.8013, 0.25, 0.125], ["O", "16e", 0.0025, 0.1869, 0.9482], ["O", "16e", 0.1009, 0.6213, 0.5656]], "relaxed_in": "r²SCAN+rVV10", "starting_structure": "a measured one from the Crystallography Open Database"}, "ground_state": {"method": "r²SCAN+rVV10", "program": "dft", "energy_above_hull_meV_per_atom": 96, "magnetic_order": "none"}, "notes_on_the_results": {"notes": ["Strain coefficients, for a free crystal, as calculated but too unsure to count: d₁₄ = −4.7 and d₃₆ = −94.8 pC/N.", "The longitudinal e is largest in size along (x, y, z) = (0.58, 0.58, 0.58), at −0.11 C/m². Of that, −0.02 comes from the electrons with the atoms held, and −0.09 from the atoms' shifts, to which the vibration at 248 cm⁻¹ (54% O, 19% C and 19% In, by kinetic energy) gives −0.10.", "A plate's most nearly longitudinal thickness vibration has a coupling k² of up to 0.4%, with the plate's normal along (x, y, z) = (0.62, 0.62, 0.49). Along it, the static permittivity with the cell held is 5.6, and the stiffness against stretching is 50 GPa. A shear thickness vibration's k² is up to 3.5%, with the normal along (x, y, z) = (0.87, 0.00, 0.50). Its motion is along (x, y, z) = (0.00, 1.00, 0.00), with an e of 0.09 C/m² in size and a stiffness at zero field of 4.7 GPa. The static permittivity along that normal is 5.6.", "In a film that its substrate holds in the plane, the transverse coefficient e₃₁,f, which is the charge on its faces for a stretch in the plane, is up to 0.21 C/m² in size, with the film's normal along (x, y, z) = (0.46, 0.46, 0.75). With that normal, e₃₁,f is +0.21 C/m² for a stretch along (x, y, z) = (0.71, −0.71, 0.00), against 0.00 for one across that. Of the +0.21, −0.02 comes from the electrons with the atoms held, and +0.23 from the atoms' shifts, to which the vibration at 191 cm⁻¹ (48% O, 33% In and 14% C, by kinetic energy) gives +0.14. The harvesting figure e₃₁,f²/ε is up to 0.88 GPa, with the normal along (x, y, z) = (0.47, 0.47, 0.75), where the film's relative permittivity is 5.8.", "The strain coefficients d are too unsure to count one by one, since together they would change by more than a quarter with C₁₁, C₂₂, … C₆₆ each 1 GPa stiffer and the vibrations stiffer by their likely error. Most of that change comes from the elastic constants. So stiffened, the largest longitudinal d would be 9.9 pC/N, a plate's largest voltage coefficient g would be 192 mV m/N and the largest shear coefficient would be 44.0 pC/N. The crystal isn't polar, so an equal pressure on all sides gives no polarisation.", "Those oversensitive figures came out as follows: the largest longitudinal d 20.1 pC/N, a plate's largest g 367.1 mV m/N and the largest shear coefficient 94.8 pC/N.", "The lowest vibration at Γ, at 28 cm⁻¹, is too near zero to tell whether the crystal would distort."]}, "run_times": {"this_property": ["r²SCAN+rVV10 finite-difference Γ-point phonons with their ground state (44 atoms, 24 k-points): 5.9 min on 16 vCPUs (Intel Xeon).", "r²SCAN DFPT permittivity and Born charges with their ground state (44 atoms, 24 k-points, further k-points of its own for the field's response): 24 s on 16 vCPUs (Intel Xeon).", "r²SCAN+rVV10 single point with Berry-phase polarisation, 5 runs (44 atoms, 4×4×4 k-mesh): 11 to 22 s each on 16 vCPUs, summing to 79 s.", "Together these used 2.0 vCPU-hours."]}}